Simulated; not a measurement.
{"formula": "Hf2Fe3Ir", "space_group": "R-3m", "property": "electric field gradients and quadrupole couplings", "method": {"name": "r²SCAN", "program": "dft", "known_error": "These runs use the DFT code's usual PAW data, as the ground state did."}, "notes": ["The gradients are for atoms at rest. Vzz is the tensor's principal value of largest size. A coupling is the size of eQVzz/h, for the isotope's tabulated quadrupole moment Q (Stone, IAEA, INDC(NDS)-0833, 2021).", "Spin–orbit coupling is left out, which can move the gradients at and beside Hf and Ir. In our tests it moved some heavy elements' by next to nothing, and Bi's in Bi₂Se₃ by over half.", "The gradients are those of the magnetic state, whose order, uneven filling of the orbitals or slight distortion can give a site a gradient or an asymmetry that the structure's symmetry forbids. Where it makes a site's atoms differ, the largest is given. An NQR line leaves out the hyperfine field of that order, which would split it.", "The remaining notes are on the crystal's structure and ground state.", "r²SCAN puts the magnetic metals Cr, Fe and Co too low in energy beside many of their compounds, so one that has been made can seem unstable, most of all where that element is among its competing phases.", "r²SCAN can give a metal moments that are too large, or that the real one lacks, and can choose the wrong order."], "caution": "Some of these results are doubtful; see the notes after them.", "values": {"sites": {"Hf": {"Vzz_1e21_V_per_m2": 1.57, "asymmetry": 0.0, "isotope": "177Hf", "quadrupole_coupling_size_MHz": 128, "highest_NQR_line_MHz": 27.5}, "Fe": {"Vzz_1e21_V_per_m2": -4.41, "asymmetry": 0.23}, "Ir": {"Vzz_1e21_V_per_m2": -20.5, "asymmetry": 0.0, "Vzz_axis": "along c", "isotope": "191Ir", "quadrupole_coupling_size_MHz": 404, "highest_NQR_line_MHz": 202}}}, "structure": {"cell": {"a": 4.981, "c": 12.705}, "sites": [["Hf", "6c", 0, 0, 0.3766], ["Fe", "9d", 0.5, 0, 0.5], ["Ir", "3a", 0, 0, 0]], "relaxed_in": "r²SCAN", "starting_structure": "a calculated one from the Alexandria database"}, "ground_state": {"method": "r²SCAN", "program": "dft", "energy_above_hull_meV_per_atom": 6, "magnetic_order": "ferromagnetic"}, "notes_on_the_results": {"notes": ["By Löwdin's projections in the DFT code, Ir's d orbitals hold 7.96 electrons, and dxy + dx²−y² − (dxz + dyz)/2 − dz² is +0.01, with z along the axis of Vzz. These counts move charge from anions to cations, so they compare only between sites with like neighbours, and to about 0.03 electron. A positive imbalance makes Vzz more positive, but uneven p orbitals, which aren't counted, often outweigh it.", "The gradient at Ir is less sure than the known error says.", "At Hf and Fe, a coarser mesh of k-points may change the gradient by up to a quarter, or by 0.04 × 10²¹ V/m² where it is small."]}, "run_times": {"this_property": ["r²SCAN single point with electric field gradients (6 atoms, 17×17×17 k-mesh, spin-polarised): 2.5 min on 16 vCPUs (Intel Xeon).", "r²SCAN single point with electric field gradients on a coarser k-mesh as a check (6 atoms, 13×13×13 k-mesh, spin-polarised): 4.8 min on 4 vCPUs (Intel Xeon).", "r²SCAN single point (6 atoms, 1,024 k-points, spin-polarised): 39 s on 4 vCPUs (AMD EPYC).", "Together these used 63 vCPU-minutes."]}}